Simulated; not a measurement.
{"formula": "Rb5Li6B11O22", "space_group": "C2", "property": "the gap in a hybrid made for molecules, with unscreened exchange at long range", "method": {"name": "a long-range corrected hybrid, starting from the crystal as relaxed in r²SCAN", "program": "dft", "settings": {"hybrid": "CAM-B3LYP"}, "run_in": "CAM-B3LYP", "as_run": ["The DFT code calculated the crystal as relaxed in r²SCAN, with no atom moved, in CAM-B3LYP, which has 19% exact exchange at short range and 65% at long range, with parameters fitted to molecules."], "in_general": "CAM-B3LYP (Yanai et al., 2004) and LC-ωPBE (Vydrov and Scuseria, 2006) lack a crystal's screening. Spin–orbit coupling and zero-point motion are left out. Allowing for those, in our tests CAM-B3LYP's gaps were 1 to 3 eV too wide in semiconductors and main-group oxides, and LC-ωPBE's 4 to 5, reaching 5 and 7 with partly filled d shells. CAM-B3LYP was within about 1 eV in alkali halides and alkaline-earth fluorides. The DFT code gives the levels and the moments. Our own scripts find the band edges, taking levels between the k-mesh's points from a like hybrid of shorter range."}, "notes": ["The DFT code calculated the crystal as relaxed in r²SCAN, with no atom moved, in CAM-B3LYP, which has 19% exact exchange at short range and 65% at long range, with parameters fitted to molecules."], "values": {"band_gap_by_CAM-B3LYP_in_eV": 9.15}, "structure": {"cell": {"a": 11.636, "b": 7.111, "c": 13.756, "beta": 106.98}, "sites": [["Rb", "2a", 0, 0, 0], ["Rb", "4c", 0.1795, 0.145, 0.7873], ["Rb", "4c", 0.2019, 0.3383, 0.4112], ["Li", "4c", 0.0805, 0.5249, 0.5946], ["Li", "4c", 0.2084, 0.3115, 0.046], ["Li", "4c", 0.2254, 0.6758, 0.7678], ["B", "2b", 0, 0.1488, 0.5], ["B", "4c", 0.0053, 0.8547, 0.4093], ["B", "4c", 0.0127, 0.7161, 0.7654], ["B", "4c", 0.0485, 0.4173, 0.164], ["B", "4c", 0.1457, 0.5602, 0.9257], ["B", "4c", 0.1572, 0.9091, 0.3162], ["O", "2b", 0, 0.3376, 0.5], ["O", "2b", 0, 0.7477, 0.5], ["O", "4c", 0.0462, 0.0453, 0.5892], ["O", "4c", 0.0517, 0.5333, 0.2454], ["O", "4c", 0.0629, 0.4119, 0.9144], ["O", "4c", 0.0633, 0.75, 0.6813], ["O", "4c", 0.07, 0.8637, 0.2253], ["O", "4c", 0.1181, 0.7105, 0.8587], ["O", "4c", 0.1305, 0.8771, 0.4067], ["O", "4c", 0.1408, 0.3125, 0.1587], ["O", "4c", 0.2362, 0.4805, 0.6831], ["O", "4c", 0.2504, 0.0558, 0.0012]], "relaxed_in": "r²SCAN", "starting_structure": "a measured one from the Crystallography Open Database"}, "notes_on_the_results": {"notes": ["Band gap (CAM-B3LYP): 9.15 eV, indirect, from a point near k = (0, 0.67, 0) to Γ. The least direct gap is 9.32 eV, at Γ. r²SCAN's own gap is 4.99 eV, and its least direct gap is 5.13 eV. Here k is in the reciprocal axes of the conventional cell."]}, "run_times": {"this_calculation": ["CAM-B3LYP single point (44 atoms, 15 k-points): 2.7 min on 16 vCPUs (AMD EPYC).", "The DFT code, double-range-separated hybrid single point with band energies (44 atoms, 15 k-points, bands at 6 k-points): 4.1 min on 16 vCPUs (AMD EPYC).", "Together these used 1.8 vCPU-hours."]}}